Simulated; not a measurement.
{"formula": "GdAuO3", "space_group": "Pbcm", "property": "band gap", "method": {"name": "HSE06, without phonons or spin–orbit coupling, but for the values that name the coupling", "program": "dft", "known_error": "In our one test on a compound with trivalent Cu, Ag or Au, the mixed-valent AgO, HSE06's gap was a few tenths of an eV narrower than the measured one, though it often overstates other metals' gaps between d levels."}, "notes": ["Whether the gap is direct is judged in the zone of the magnetic cell, which is twice as large as the crystal's primitive cell and folds its bands.", "That is with the moments along c, and is only an estimate, since a magnet's band edges may be other states in the two methods.", "The remaining notes are on the crystal's structure and ground state.", "r²SCAN can choose the wrong magnetic order, or give one to a crystal that really has none."], "values": {"band_gap_eV": 3.67, "gap_type": "direct", "least_direct_gap_eV": 3.67, "band_gap_with_spin_orbit_eV": 3.63}, "structure": {"cell": {"a": 3.857, "b": 12.796, "c": 5.58}, "sites": [["Gd", "4d", 0.236, 0.0781, 0.25], ["Au", "4d", 0.4404, 0.8303, 0.25], ["O", "4c", 0.3013, 0.25, 0], ["O", "8e", 0.244, 0.5767, 0.5015]], "relaxed_in": "r²SCAN", "starting_structure": "a guess, made by putting other elements into another crystal's structure, and relaxing or resizing it with learned potentials"}, "ground_state": {"method": "r²SCAN", "program": "dft", "energy_above_hull_meV_per_atom": 0, "band_gap_eV": 2.4, "band_gap_with_spin_orbit_eV": 2.36, "magnetic_order": "antiferromagnetic"}, "notes_on_the_results": {"notes": ["The gap with spin–orbit coupling is HSE06's, less the 0.04 eV that the coupling takes from the gap in r²SCAN on this structure.", "In hindsight, the test on AgO probably shows no error of HSE06's."]}, "run_times": {"this_property": ["HSE06 single point with band energies (40 atoms, 18 k-points, bands at 9 k-points, spin-polarised): 2.3 min on 32 vCPUs (Intel Xeon)."]}}